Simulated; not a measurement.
{"formula": "Cu2Au8Zn", "space_group": "C2/m", "property": "orbital make-up of the electronic states", "method": {"name": "r²SCAN, with Löwdin's projections of the states", "program": "our DFT code", "known_error": "In our tests on 61 crystals, our DFT code and VASP agreed within 0.05 eV on a centre and 1 point on a share nine times in ten, but another choice of orbitals often changes a share by 10 to 60% of itself, and typically moves a centre by 0.1 eV, or by 0.3 for an early metal's d and 0.7 for a metal's p."}, "notes": ["Our DFT code projects the states on free atoms' orbitals, made orthogonal by Löwdin's method, and our own script averages over energy, so counts and shares are approximate.", "A shell's centre is the mean energy of the middle 80% of its filled states, over all its element's atoms, and its marks are the means around their 10% and 90% points. Its count includes its share of the bonds, so a formally empty shell has one too.", "In our tests against measurement (in arXiv:1505.05245 and arXiv:2007.11150), r²SCAN put the d states of Zn and Cd 1.6 to 3.2 eV too high.", "Energies are from the Fermi level, and states are counted down to −12 eV, or −17 for Zn 3d. A shell may have gaps between its marks, so its centre is a mean and needn't be a level. Weight in a distant band can pull a mark far out, and the centre too.", "Densities of states are of both spins, and are converged to about 5%, except beside narrow peaks and in dips. Those at the Fermi level are averaged over about 0.1 eV, so beside a steep edge they take in its tail.", "These states are calculated without spin–orbit coupling, which would split Au 5d."], "caution": "Some of these results are doubtful; see the notes after them.", "structure": {"cell": {"a": 14.082, "b": 4.131, "c": 6.444, "beta": 107.96}, "sites": [["Cu", "4i", 0.2765, 0, 0.3625], ["Au", "4i", 0.1008, 0, 0.4571], ["Au", "4i", 0.1788, 0, 0.9255], ["Au", "4i", 0.3547, 0, 0.7967], ["Au", "4i", 0.4542, 0, 0.2692], ["Zn", "2a", 0, 0, 0]], "relaxed_in": "r²SCAN", "starting_structure": "a calculated one from the Alexandria database"}, "values": {"filled_shells": {"Cu 3d": {"electrons_per_atom": 9.8, "centre_eV": -2.39, "lower_mark_eV": -4.3, "upper_mark_eV": -1.7}, "Au 5d": {"electrons_per_atom": 9.8, "centre_eV": -4.57, "lower_mark_eV": -6.5, "upper_mark_eV": -2.4}, "Zn 3d": {"electrons_per_atom": 10.0, "centre_eV": -7.75, "lower_mark_eV": -7.9, "upper_mark_eV": -6.7}}, "states_at_the_fermi_level_per_eV_per_atom": 0.3, "mean_states_per_eV_per_atom_in_ranges_from_the_fermi_level": {"−1.5 to 0 eV": 0.31, "−0.3 to 0 eV": 0.29, "0 to 0.3 eV": 0.28, "0 to 1.5 eV": 0.25}, "shares_at_the_fermi_level_percent": {"Au 5d": 21, "Cu 3d": 8, "the rest": 71}, "states_at_the_fermi_level_per_eV_per_atom_of_its_element": {"Cu 3d": 0.13, "Au 5d": 0.085, "Zn 3d": 0.006}}, "ground_state": {"method": "r²SCAN", "program": "our DFT code", "energy_above_hull_meV_per_atom": 19, "magnetic_order": "none"}, "notes_on_the_results": {"notes": ["Within 1.5 eV of the Fermi level the density of states, per eV and atom and averaged over about 0.1 eV, is highest (0.42) at the lower end of that range. Within 1.5 eV of the Fermi level it is lowest (0.23) at +1.20 eV.", "The rest of the states lies in shells that aren't named, such as most elements' outer s, or in no orbital, as between the atoms. At the Fermi level it is so large that the named shells are a poor description. Most metals' empty p shells aren't projected on, so their neighbours' counts and shares take in part of that weight."]}, "run_times": {"this_property": ["Our DFT code, r²SCAN single point with density of states (11 atoms, 486 k-points, 3,179-point k-mesh for the density of states): 72 s on 16 vCPUs (AMD EPYC)."]}}